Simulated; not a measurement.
{"material": "amorphous HfSiO₄", "defect": "As in place of Hf", "method": "These results are calculated by density functional theory, in the hybrid HSE06 unless a key names another functional. The film is modelled by 6 periodic cells, with no surface, which were chosen from 8 for a low energy, a wide gap and few dangling bonds. First the learned potential PET-MAD-S 1.6 quenched them from the melt at about 70 K/ps, with springs to keep hot anions from pairing. r²SCAN then aged each by keeping whichever of over 100 local disturbances lowered it, and r²SCAN+rVV10 relaxed it to zero stress. Plain r²SCAN then relaxed its atoms once more. Each site is a random Hf atom of a cell. The film only relaxes about the defect, and isn't melted or annealed with it, so an impurity that was there during growth may be bonded otherwise. Our plane-wave PAW DFT code relaxed each charge at fixed volume and spin, first in r²SCAN (500 eV) from distorted starts and from the neighbouring charges' structures, and then in HSE06 (450 eV) from the best of those, at Γ. Spin–orbit coupling and zero-point motion are left out. Charged cells have Kumagai and Oba's correction, and vertical levels that of Gake et al., both in our own code, with the film's dielectric constants from perturbation theory in r²SCAN, at Γ in one to three of its cells.", "known_error": "In our tests, mostly on vacancies, H and main-group guests in oxides and nitrides, a site's thermodynamic level in HSE06 moved by 0.05 eV in VASP at the same structures (root mean square), by 0.2 in a cell four times as large, and by 0.2 with 60% more starts, which moved a mean of six sites by 0.1. Most hardly moved, and a few by 1 eV or more. Those starts moved HSE06's vertical levels by 0.4 eV, and formation energies in both HSE06 and r²SCAN by 0.2, apart from two sites in Si₃N₄. Where we compared them, HSE06's gaps of such cells lay from about 1.5 eV under measured ones (SiO₂ and AlN) to about 1 over (Nb₂O₅), so whether a level near an edge is in a real film's gap isn't settled.", "check_against_measurements": "In HSE06, eleven vertical levels in amorphous oxides were 0.9 eV from measured absorption, photoemission and detrapping energies (root mean square), which misses our bar of 0.6, though an absorption also has the attraction that these leave out. The error in a change was 1.2 eV, against 2.1 for predicting none. HSE06's thermodynamic levels in two silicate glasses failed against redox potentials in melts: under 80% of pairs were in order, and changes were worse than predicting none. A melt compensates each charge and these cells don't, and the errors follow the defect's charge, by about 1 eV for each unit.", "definitions": "A level is the Fermi level at which two relaxed charges are equal in energy, whatever barrier lies between them. A vertical level keeps the atoms of its first charge, and has no attraction between electron and hole. Each method's edges are its own highest filled and lowest empty levels of the same cell with nothing added. They can be tail states, and they and the film's own traps can lie on the miscoordinated atoms that a fast quench leaves. U is the level at which a charge gains an electron less that at which it loses one. It is given only at sites where every carrier is on or beside the defect, and the spin on the As changes in both steps with no bond between anions made or broken, so its mean needn't be the difference of the mean levels. A carrier counts as spread if under about half of it lies in a sphere of 15 atoms' volume. So small a cell can't hold a shallow, hydrogen-like state. A state with no unpaired electron is spin-restricted. Each method has its own state of each charge, which is the lowest that it found, except that one with a spread carrier has to be 0.7 eV lower to count, and one with a carrier trapped elsewhere 0.5 eV. Charges that weren't tried can be lower, as the film itself can trap further carriers. A bond is any contact within 0.45 Å of the covalent radii's sum that no third atom bridges at over 80°. Formation energies have the Fermi level at the method's own valence edge, and exchange atoms with black As and hcp Hf. They leave out what the glass itself gained, where undoing the defect shows a gain. If the As held all the change, its formal valence would be the charge plus 4. An atom's spin or share is that in its Voronoi cell.", "charges_tried": ["+1", "0", "−1"], "site": "3 of 6", "place_angstrom": [6.88, 6.23, 3.73], "bonds_of_the_Hf_that_was_there_in_r2scan": "O at 1.97, O at 2.02, O at 2.02, O at 2.17, O at 2.19, O at 2.31, O at 2.38 Å", "the_host_cells_atoms_by_number_of_bonds_in_r2scan": {"Hf": {"5": 3, "6": 9, "7": 6}, "O": {"2": 35, "3": 35, "4": 2}, "Si": {"4": 18}}, "structure_before_relaxing_made_from_the_r2scan_host": {"lattice_angstrom": [[11.518, -0.113, 0.34], [-0.113, 11.461, 0.199], [0.34, 0.199, 11.289]], "positions_angstrom": {"Hf1": [7.66, 9.2, 2.18], "Hf2": [9.66, 10.24, 7.6], "Hf3": [7.88, 3.55, 4.8], "Hf4": [10.28, 5.76, 9.98], "Hf5": [1.87, 8.16, 2.47], "Hf6": [10.61, 1.58, 5.61], "Hf7": [9.3, 8.92, 10.45], "Hf8": [7.27, 6.75, 11.38], "Hf9": [7.3, 0.22, 5.04], "Hf10": [2.53, 3.62, 5.85], "Hf11": [1.2, 1.51, 1.29], "Hf12": [2.42, 6.29, 8.42], "Hf13": [11.29, 7.45, 7.28], "Hf14": [5.84, 5.38, 6.86], "Hf15": [1.48, 0.86, 7.5], "Hf16": [9.59, 0.59, 2.69], "Hf17": [4.98, 1.98, 6.75], "O18": [6.54, 9.59, 6.0], "O19": [5.34, 0.03, 6.17], "O20": [5.98, 5.49, 8.83], "O21": [7.21, 1.67, 10.68], "O22": [5.86, 9.75, 2.57], "O23": [10.62, 7.07, 11.47], "O24": [10.53, 7.1, 2.91], "O25": [0.44, 6.56, 8.76], "O26": [6.72, 6.99, 5.91], "O27": [11.37, 9.42, 6.47], "O28": [9.76, 3.47, 5.84], "O29": [6.53, 2.09, 5.36], "O30": [7.47, 4.14, 2.76], "O31": [2.27, 10.68, 8.38], "O32": [4.5, 3.94, 6.6], "O33": [4.78, 9.69, 8.24], "O34": [9.92, 5.5, 7.9], "O35": [4.1, 11.14, 3.84], "O36": [10.92, 6.75, 5.5], "O37": [9.6, 9.0, 1.24], "O38": [0.94, 3.48, 1.36], "O39": [8.79, 10.44, 9.35], "O40": [4.07, 6.64, 6.83], "O41": [8.59, 7.06, 9.86], "O42": [3.47, 5.2, 9.66], "O43": [3.64, 10.18, 10.57], "O44": [4.86, 0.98, 9.79], "O45": [3.94, 9.11, 5.83], "O46": [4.98, 6.28, 3.23], "O47": [0.95, 9.36, 3.75], "O48": [2.9, 8.11, 9.14], "O49": [2.88, 7.24, 4.4], "O50": [5.47, 6.03, 11.29], "O51": [6.28, 4.71, 4.91], "O52": [9.72, 2.86, 8.24], "O53": [4.51, 0.02, 1.01], "O54": [0.67, 8.42, 0.95], "O55": [7.76, 8.18, 4.07], "O56": [0.88, 2.35, 5.79], "O57": [3.36, 9.27, 2.07], "O58": [7.47, 6.99, 1.95], "O59": [11.11, 0.34, 1.5], "O60": [1.78, 7.71, 6.72], "O61": [3.01, 4.6, 4.2], "O62": [3.63, 1.87, 4.95], "O63": [3.06, 2.02, 7.4], "O64": [8.87, 5.54, 4.36], "O65": [5.37, 3.51, 10.48], "O66": [1.83, 4.95, 7.04], "O67": [8.08, 4.77, 0.2], "O68": [8.18, 10.69, 3.71], "O69": [2.5, 6.3, 2.16], "O70": [0.56, 1.94, 8.87], "O71": [9.82, 1.42, 10.4], "O72": [8.67, 0.18, 6.36], "O73": [10.49, 8.63, 8.75], "O74": [10.81, 3.91, 10.33], "O75": [2.63, 1.03, 11.13], "O76": [8.84, 8.62, 6.59], "O77": [10.95, 2.26, 3.45], "O78": [10.83, 11.32, 4.65], "O79": [7.52, 8.84, 11.43], "O80": [8.19, 11.25, 1.25], "O81": [11.07, 0.33, 7.19], "O82": [8.67, 1.66, 4.22], "O83": [1.79, 11.28, 5.4], "O84": [9.98, 4.26, 1.9], "O85": [8.54, 2.22, 1.32], "O86": [6.26, 2.34, 8.23], "O87": [11.47, 4.84, 3.86], "O88": [7.74, 4.32, 6.9], "O89": [2.12, 1.01, 2.9], "Si90": [3.19, 7.68, 5.93], "Si91": [7.57, 8.34, 5.68], "Si92": [10.4, 6.05, 4.17], "Si93": [11.27, 3.71, 2.73], "Si94": [9.3, 4.13, 7.3], "Si95": [10.69, 7.78, 1.45], "Si96": [8.47, 3.89, 1.51], "Si97": [5.95, 2.17, 9.79], "Si98": [3.33, 9.64, 9.08], "Si99": [4.42, 10.41, 2.42], "Si100": [5.05, 9.92, 6.68], "Si101": [5.02, 5.05, 10.07], "Si102": [3.41, 5.94, 3.43], "Si103": [0.46, 10.37, 4.87], "Si104": [4.0, 0.22, 10.91], "Si105": [8.57, 1.3, 11.39], "Si106": [2.99, 0.63, 4.18], "Si107": [10.66, 2.5, 9.55], "As108": [6.88, 6.23, 3.73]}}, "gap_in_hse06_ev": 6.04, "gap_in_r2scan_ev": 4.88, "levels": [{"charges": "+1/0", "above_valence_edge_in_hse06_ev": 2.94, "below_conduction_edge_in_hse06_ev": 3.1, "above_valence_edge_in_r2scan_ev": 1.99}, {"charges": "0/−1", "above_valence_edge_in_hse06_ev": 1.58, "below_conduction_edge_in_hse06_ev": 4.45, "above_valence_edge_in_r2scan_ev": 0.78}, {"charges": "+1/−1", "above_valence_edge_in_hse06_ev": 2.26, "below_conduction_edge_in_hse06_ev": 3.78, "above_valence_edge_in_r2scan_ev": 1.38}], "vertical_levels": [{"from_charge": "+1", "to_charge": "0", "above_valence_edge_in_hse06_ev": 5.32, "below_conduction_edge_in_hse06_ev": 0.71}, {"from_charge": "0", "to_charge": "+1", "above_valence_edge_in_hse06_ev": -0.37, "below_conduction_edge_in_hse06_ev": 6.4, "notes_on_hse06": ["Here it lies within the valence band."]}, {"from_charge": "0", "to_charge": "−1", "above_valence_edge_in_hse06_ev": 3.21, "below_conduction_edge_in_hse06_ev": 2.83}, {"from_charge": "−1", "to_charge": "0", "above_valence_edge_in_hse06_ev": 0.11, "below_conduction_edge_in_hse06_ev": 5.93}], "u_by_charge_in_hse06_ev": {"0": -1.36}, "states_in_hse06": [{"charge": "+1", "unpaired_electrons": 0, "lowest_of_the_charges_tried_at_fermi_levels": "below 2.26 eV", "formation_energy_in_r2scan_ev": 6.45, "correction_included_in_hse06_ev": 0.01, "bonds_of_the_added_As": "O at 1.72, O at 1.75, O at 1.78, O at 1.81, O at 1.95 Å", "unpaired_electrons_tried_in_either_method": [0], "starts": {"HSE06": 1, "r²SCAN": 7}, "largest_force_ev_per_angstrom": 0.02, "relaxed_positions_of_atoms_that_moved_over_0.15_angstrom": {"Hf8": [7.21, 6.6, 11.47], "Hf14": [5.92, 5.45, 7.04], "O20": [5.95, 5.36, 8.98], "O25": [0.47, 6.53, 8.61], "O26": [6.94, 7.13, 6.83], "O30": [7.35, 4.03, 2.84], "O32": [4.65, 3.95, 6.48], "O41": [8.51, 6.92, 9.94], "O46": [5.32, 6.25, 3.01], "O48": [2.81, 8.17, 9.02], "O49": [3.27, 7.27, 4.35], "O51": [6.45, 5.18, 4.91], "O55": [7.29, 7.83, 4.3], "O58": [7.56, 6.84, 2.12], "O60": [1.83, 7.62, 6.55], "O61": [3.28, 4.64, 4.15], "O64": [8.74, 5.6, 4.22], "O65": [5.23, 3.42, 10.59], "O67": [7.85, 4.62, 0.31], "O69": [2.79, 6.34, 2.14], "O73": [10.35, 8.44, 8.66], "O74": [10.66, 3.94, 10.28], "O76": [8.94, 8.81, 6.3], "O79": [7.53, 8.68, 11.56], "O84": [9.84, 4.18, 1.93], "O85": [8.46, 2.11, 1.4], "Si91": [7.51, 8.26, 5.91], "Si96": [8.33, 3.76, 1.57], "Si101": [4.92, 4.97, 10.19], "Si102": [3.72, 5.96, 3.38], "As108": [6.99, 6.18, 3.62]}}, {"charge": "0", "unpaired_electrons": 1, "carriers": "on or beside the defect", "formation_energy_in_r2scan_ev": 8.44, "bonds_of_the_added_As": "O at 1.68, O at 1.71, O at 1.72 Å", "atoms_with_most_spin": [{"atom": "As108", "spin": 0.44}, {"atom": "O46", "spin": 0.16, "from_the_added_atom_angstrom": 1.7, "bonds": "Si at 1.65, As at 1.72 Å"}, {"atom": "O51", "spin": 0.14, "from_the_added_atom_angstrom": 1.7, "bonds": "As at 1.71, Hf at 2.15, Hf at 2.29 Å"}, {"atom": "O58", "spin": 0.1, "from_the_added_atom_angstrom": 1.7, "bonds": "As at 1.68, Hf at 2.02 Å"}], "other_minima": [{"uncorrected_energy_over_this_in_hse06_ev": 0.26, "unpaired_electrons": 1}], "unpaired_electrons_tried_in_either_method": [1], "starts": {"HSE06": 2, "r²SCAN": 13}, "largest_force_ev_per_angstrom": 0.039, "relaxed_positions_of_atoms_that_moved_over_0.15_angstrom": {"Hf1": [7.68, 9.39, 2.33], "Hf2": [9.61, 10.17, 7.73], "Hf3": [8.02, 3.71, 4.63], "Hf5": [1.7, 8.29, 2.47], "Hf6": [10.45, 1.56, 5.97], "Hf7": [9.18, 8.78, 10.54], "Hf8": [7.2, 6.54, 11.5], "Hf9": [7.37, 0.35, 5.13], "Hf16": [9.67, 0.73, 2.69], "O24": [10.7, 7.14, 2.91], "O26": [6.77, 7.14, 6.27], "O28": [9.85, 3.58, 5.79], "O30": [7.65, 3.63, 2.69], "O32": [4.55, 4.01, 6.41], "O38": [1.04, 3.51, 1.18], "O39": [8.61, 10.26, 9.43], "O41": [8.48, 6.95, 9.95], "O46": [4.59, 5.83, 2.83], "O51": [6.31, 5.03, 4.66], "O52": [9.8, 2.77, 8.02], "O54": [0.62, 8.55, 0.88], "O56": [0.83, 2.29, 5.95], "O58": [7.1, 6.28, 2.21], "O59": [11.14, 0.15, 1.61], "O61": [2.69, 4.53, 4.2], "O64": [8.99, 5.47, 4.22], "O67": [8.02, 4.63, 0.17], "O68": [8.15, 10.89, 3.72], "O69": [2.1, 6.36, 2.25], "O71": [9.79, 1.28, 10.17], "O72": [8.7, 0.24, 6.53], "O73": [10.38, 8.53, 8.8], "O74": [10.63, 3.86, 10.19], "O76": [8.93, 8.69, 6.49], "O77": [10.95, 2.31, 3.07], "O78": [10.83, 11.46, 4.85], "O79": [7.53, 8.55, 11.78], "O81": [11.06, 0.25, 7.45], "O82": [8.86, 1.72, 4.42], "O84": [10.06, 4.36, 1.66], "O85": [8.83, 2.12, 1.13], "O87": [11.52, 4.82, 3.71], "Si93": [11.34, 3.78, 2.49], "Si96": [8.58, 3.75, 1.41], "Si102": [3.04, 5.85, 3.42], "Si105": [8.63, 1.21, 11.28], "As108": [6.08, 6.3, 3.54]}}, {"charge": "−1", "unpaired_electrons": 0, "carriers": "on or beside the defect", "lowest_of_the_charges_tried_at_fermi_levels": "above 2.26 eV", "formation_energy_in_r2scan_ev": 9.22, "correction_included_in_hse06_ev": 0.31, "bonds_of_the_added_As": "O at 1.76, O at 1.78, O at 1.79 Å", "unpaired_electrons_tried_in_either_method": [0, 2], "starts": {"HSE06": 1, "r²SCAN": 16}, "largest_force_ev_per_angstrom": 0.013, "relaxed_positions_of_atoms_that_moved_over_0.15_angstrom": {"Hf1": [7.63, 9.12, 2.38], "Hf2": [9.56, 10.31, 7.73], "Hf3": [7.9, 3.83, 4.58], "Hf5": [1.66, 8.24, 2.48], "Hf6": [10.48, 1.69, 5.84], "Hf7": [8.87, 9.15, 10.56], "Hf8": [7.27, 6.54, 11.7], "Hf9": [7.34, 0.36, 4.98], "Hf13": [11.17, 7.59, 7.34], "Hf16": [9.83, 0.68, 2.88], "Hf17": [5.03, 2.05, 6.6], "O18": [6.67, 9.67, 6.03], "O22": [5.81, 9.66, 2.76], "O23": [10.93, 6.55, 11.78], "O24": [10.81, 7.19, 3.05], "O25": [0.34, 6.66, 8.72], "O26": [6.86, 7.16, 6.43], "O27": [11.4, 9.51, 6.61], "O28": [9.77, 3.64, 5.79], "O29": [6.55, 2.2, 5.21], "O30": [7.43, 3.6, 2.66], "O32": [4.55, 3.99, 6.39], "O34": [9.73, 5.5, 8.02], "O36": [10.89, 6.67, 5.63], "O37": [9.41, 8.57, 1.27], "O39": [8.25, 10.38, 9.18], "O41": [8.65, 7.07, 10.26], "O44": [5.0, 0.86, 9.85], "O46": [4.57, 5.75, 2.84], "O51": [6.32, 5.16, 4.67], "O52": [9.8, 2.81, 8.02], "O53": [4.55, -0.12, 1.06], "O54": [0.54, 8.56, 0.91], "O55": [8.01, 8.36, 4.22], "O58": [6.98, 6.78, 2.38], "O61": [2.62, 4.53, 4.19], "O64": [8.98, 5.5, 4.15], "O67": [8.09, 4.58, 0.3], "O68": [8.13, 10.93, 3.47], "O69": [2.09, 6.33, 2.2], "O71": [9.83, 1.27, 10.14], "O73": [10.33, 8.84, 8.99], "O74": [10.65, 3.84, 10.24], "O76": [9.02, 8.64, 6.67], "O77": [11.13, 2.23, 3.6], "O78": [10.79, 11.37, 4.8], "O79": [7.29, 8.61, 11.72], "O80": [8.18, 10.78, 0.63], "O81": [11.03, 0.37, 7.37], "O82": [8.8, 1.78, 4.31], "O84": [9.97, 3.89, 1.95], "O85": [8.65, 1.84, 1.22], "Si91": [7.69, 8.35, 5.79], "Si95": [10.71, 7.6, 1.46], "Si96": [8.48, 3.52, 1.47], "Si102": [3.03, 5.82, 3.37], "Si105": [8.63, 1.04, 11.19], "As108": [5.83, 6.6, 3.74]}}]}